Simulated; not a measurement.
{"formula": "Tl2ReBr6", "space_group": "Fm-3m", "property": "effective masses", "method": {"name": "r²SCAN+rVV10 without spin–orbit coupling or phonons, as the bare bands' conductivity masses, averaged over each edge's carriers at 300 K", "program": "The DFT code and BoltzTraP2 26.3.1", "known_error": "We have no test on magnets, whose masses depend strongly on the functional."}, "notes": ["The distance to the next band is the least at one k-point, among the states within 0.1 eV of the edge.", "The masses are averaged over magnetic domains.", "Spin–orbit coupling on its heavy atoms can change the masses markedly.", "The moments are held in their order, which a real crystal may have lost at 300 K. Another order, even of nearly the same energy, can halve or double a heavy mass.", "The remaining notes are on the crystal's structure and ground state.", "Without a U, the gap in r²SCAN+rVV10 of a compound with moments on an open d shell can be several times too narrow.", "The magnetic orders were compared without spin–orbit coupling, which is strong on Re, and can change which is lowest.", "r²SCAN+rVV10 can choose the wrong magnetic order, or give one to a crystal that really has none."], "caution": "The crystal's structure or ground state is in some doubt; see the notes after the results.", "structure": {"cell": {"a": 10.238}, "sites": [["Tl", "8c", 0.25, 0.25, 0.25], ["Re", "4a", 0, 0, 0], ["Br", "24e", 0.2447, 0, 0]], "relaxed_in": "r²SCAN+rVV10", "starting_structure": "a calculated one, made by putting other elements into a structure from the Materials Project or the Crystallography Open Database and relaxing it with the learned potential PET-OMat"}, "values": {"electron_mass_mₑ": 1.3, "electron_density_of_states_mass_mₑ": 1.4, "effective_density_of_conduction_states_at_300_K_per_cm3": 3.9e+19, "distance_to_the_next_conduction_band_of_its_spin_eV": 0.16, "hole_mass_mₑ": 2.2, "hole_density_of_states_mass_mₑ": 3.3, "effective_density_of_valence_states_at_300_K_per_cm3": 1.5e+20, "distance_to_the_next_valence_band_of_its_spin_eV": 0.04}, "ground_state": {"method": "r²SCAN+rVV10", "program": "dft", "energy_above_hull_meV_per_atom": 0, "magnetic_order": "antiferromagnetic"}, "notes_on_the_results": {"notes": ["The magnetic cell is twice as large as the crystal's primitive cell. That folds the bands, so the next band can be the same one, brought from another wavevector.", "The remaining notes are on the crystal's structure and ground state.", "In its magnetic order, a distortion strains the crystal by up to 0.3%, which is averaged out in the structure that is given."]}, "run_times": {"this_property": ["r²SCAN+rVV10 single point with band energies, 5 runs (18 atoms, 108 k-points, spin-polarised): from 12 s (bands at 18 k-points) to 48 s (bands at 320 k-points) on 16 vCPUs (AMD EPYC), summing to 2.9 min.", "BoltzTraP2, band interpolation and Boltzmann transport (18 atoms, 12 bands, 266 irreducible k-points): 5 s on 4 vCPUs (Intel Xeon).", "Together these used 47 vCPU-minutes."]}}